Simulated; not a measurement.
{"material": "amorphous Ta₆₈Si₁₃Ti₁₃Ga₆ oxide", "nominal_atomic_percent": {"Ga": 1.81, "O": 69.79, "Si": 3.93, "Ta": 20.54, "Ti": 3.93}, "how_its_cells_were_made": "The learned potential PET-MAD-S 1.6 cooled 6 melts of about 100 atoms (starting temperature 3900 to 4500 K) at 86 to 98 K/ps, with its pressure corrected to DFT's, to 45% of their starting temperature, and then to 300 K in a few ps. VASP, in r²SCAN+rVV10 without spin, then relaxed each glass's atoms and volume at 0 K. Springs kept the hot anions from pairing. So fast a quench leaves more disorder than a real glass has, and the composition may really crystallise or unmix.", "cell": "Number 2 of 6. One cell's values scatter about the glass's.", "atoms_in_the_cell": {"Ga": 1, "O": 70, "Si": 4, "Ta": 21, "Ti": 4}, "structure": {"method": "A learned potential's quench, last relaxed in r²SCAN+rVV10 by our DFT code.", "cubic_cell_side_angstrom": 10.944, "positions_angstrom": {"Ga": [[9.94, 3.97, 9.77]], "O": [[3.69, 9.05, 3.52], [5.21, 10.27, 8.32], [1.18, 2.64, 2.81], [1.81, 7.88, 8.33], [9.44, 2.75, 8.44], [2.22, 0.55, 4.84], [7.58, 4.53, 3.21], [5.76, 3.75, 7.27], [4.52, 5.35, 5.75], [4.54, 8.44, 9.78], [1.39, 8.75, 0.82], [4.03, 7.46, 1.18], [5.81, 7.62, 4.72], [4.72, 0.55, 3.37], [8.5, 4.99, 10.37], [2.19, 2.04, 9.84], [8.63, 1.03, 10.4], [3.56, 5.77, 9.77], [8.13, 0.92, 4.53], [8.43, 3.33, 5.94], [0.05, 6.66, 5.66], [2.93, 4.24, 7.9], [6.68, 9.83, 6.2], [9.09, 7.43, 10.09], [6.94, 1.18, 7.52], [0.02, 3.98, 6.72], [10.4, 0.47, 1.65], [5.94, 5.76, 8.96], [1.4, 5.15, 3.09], [5.74, 0.96, 10.6], [10.73, 1.51, 5.19], [8.24, 6.36, 5.41], [7.64, 6.9, 1.66], [8.15, 4.93, 7.72], [10.41, 3.01, 0.4], [7.59, 9.79, 9.57], [6.21, 2.59, 4.15], [9.77, 5.2, 1.68], [9.41, 2.57, 2.93], [2.5, 7.06, 4.89], [4.43, 3.37, 9.92], [6.72, 7.43, 10.4], [10.05, 9.09, 8.19], [7.38, 7.61, 7.57], [0.82, 8.9, 5.87], [7.55, 2.92, 1.15], [10.0, 4.61, 4.41], [4.22, 7.14, 7.52], [1.78, 10.62, 2.42], [3.62, 9.36, 6.3], [4.1, 10.17, 0.64], [10.62, 10.44, 3.82], [3.58, 2.9, 3.96], [9.82, 9.62, 0.01], [4.8, 2.74, 1.82], [2.64, 4.18, 0.78], [6.72, 9.59, 0.96], [9.25, 8.67, 2.18], [8.93, 9.0, 5.26], [9.95, 6.41, 7.85], [4.82, 0.68, 6.03], [9.52, 0.42, 7.21], [5.91, 5.02, 0.63], [1.29, 1.53, 7.51], [0.7, 8.13, 3.24], [4.08, 5.52, 3.07], [0.71, 4.55, 9.58], [0.19, 0.39, 9.54], [7.01, 3.1, 9.56], [2.57, 10.45, 8.76]], "Si": [[5.92, 0.03, 7.01], [1.64, 0.81, 8.93], [1.01, 7.68, 4.74], [4.89, 2.15, 3.35]], "Ta": [[3.07, 9.1, 1.69], [2.45, 3.94, 9.78], [7.39, 3.01, 7.76], [5.77, 2.82, 0.05], [10.74, 4.13, 2.84], [7.87, 6.44, 9.01], [4.97, 6.55, 10.72], [9.41, 10.59, 9.27], [9.42, 10.87, 5.31], [9.22, 1.81, 1.04], [0.21, 7.88, 7.4], [5.72, 10.05, 10.34], [2.92, 4.12, 2.63], [7.82, 5.1, 1.46], [7.35, 8.03, 5.73], [3.78, 10.56, 4.8], [9.55, 5.23, 6.25], [4.51, 5.21, 7.67], [3.53, 8.83, 8.11], [8.23, 8.45, 0.53], [10.92, 9.51, 1.92]], "Ti": [[4.23, 6.62, 4.56], [7.95, 2.93, 4.18], [0.94, 0.91, 3.57], [10.68, 2.22, 6.96]]}}, "density": {"method": "The volume that VASP's r²SCAN+rVV10 gave after the learned potential's quench.", "known_error": "It was 4% from the measured density (root mean square) in 45 oxide glasses and dense films.", "g_per_cm3": 6.71}, "thermal_conductivity": {"method": "Calculated by the harmonic theory of Allen and Feldman, in r²SCAN+rVV10 without spin, by our plane-wave PAW DFT code. That relaxed the cell's atoms again at its volume, to 0.003 eV/Å, and found its force constants by perturbation theory, at 500 eV and Γ. They were interpolated to 4×4×4 wavevectors, with the long-ranged forces of the Born charges. A mode's diffusivity sums its couplings to the others by the heat flux, and we gave that sum's delta function a Gaussian's standard deviation of 1.2 meV, which is four spacings of the lower half of the modes. The modes have Bose–Einstein statistics, and the structure is frozen at every temperature. Anharmonicity, the long free paths of sound waves, any electrons' heat and a film's interfaces are left out.", "known_error": "It usually reads low, and it failed its check on films. For about 55 bulk oxide glasses at room temperature, it gave a median 0.8 of the measured value, and 0.65 to 1.1 for eight in ten. About a quarter of those were measured as diffusivities, which we multiplied by our own heat capacities. For 19 oxide and nitride films the median was 0.8 too, but that range was 0.5 to 1.6, and it predicted the changes between one laboratory's films no better than assuming none. In–Zn and In–Ga–Zn oxides read 0.45 to 0.75, and no oxide of Hf or Zr could be checked. Other temperatures are nearly unchecked, and the cold values can be much lower still, as Si₃N₄'s was at 100 K.", "at_300_k_w_per_m_k": 0.725, "along_x_y_and_z_at_300_k_w_per_m_k": [0.721, 0.759, 0.697], "by_temperature_w_per_m_k": {"100 K": 0.367, "150 K": 0.497, "200 K": 0.594, "250 K": 0.668, "300 K": 0.725, "400 K": 0.803, "500 K": 0.849, "600 K": 0.879}}, "dielectric_response": {"method": "Perturbation theory in r²SCAN+rVV10 by our DFT code, on a shifted 2×2×2 mesh, with the ions' part from the harmonic modes at Γ. One soft mode can dominate that part in a cell.", "known_error": "These weren't themselves checked against measurements. In 356 oxide cells both constants were a median 2% above those of a method in VASP, whose static constant erred by about 25% against measured oxides. That one was 1.6 to 1.8 times too high for five of nine films with much La or Zr, and only 0.4 to 0.6 of the four highest measured constants, those of Nb₂O₅, SrTa₂O₆, LaLuO₃ and a bismuth borate.", "electronic_dielectric_constant": 4.27, "static_dielectric_constant": 22.8, "mean_born_charges_e": {"Ga": 3.33, "O": -2.43, "Si": 4.08, "Ta": 6.22, "Ti": 5.03}}, "run_times": ["r²SCAN+rVV10 relaxation, perturbation theory with a field and Allen–Feldman sums in our DFT code (100 atoms): 537 s on 16 vCPUs (AMD EPYC)."]}